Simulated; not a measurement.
{"formula": "Ag4TiSe4", "space_group": "I-42m", "property": "orbital make-up of the electronic states", "method": {"name": "r²SCAN+rVV10, with Löwdin's projections of the states", "program": "our DFT code", "known_error": "In our tests on 61 crystals, our DFT code and VASP agreed within 0.05 eV on a centre and 1 point on a share nine times in ten, but another choice of orbitals often changes a share by 10 to 60% of itself, and typically moves a centre by 0.1 eV, or by 0.3 for an early metal's d and 0.7 for a metal's p."}, "notes": ["Our DFT code projects the states on free atoms' orbitals, made orthogonal by Löwdin's method, and our own script averages over energy, so counts and shares are approximate.", "A shell's centre is the mean energy of the middle 80% of its filled states, over all its element's atoms, and its marks are the means around their 10% and 90% points. Its count includes its share of the bonds, so a formally empty shell has one too.", "Energies are from the valence-band top, and states are counted down to −12 eV, or −17 for Ti 3d and Se 4p. A shell may have gaps between its marks, so its centre is a mean and needn't be a level. Weight in a distant band can pull a mark far out, and the centre too.", "The shares of the highest filled and the lowest empty state are means over any states that are degenerate with them. Those within 0.3 eV can differ, since a flatter band nearby can outweigh that state.", "The rest of the states lies in shells that aren't named, such as most elements' outer s, or in no orbital, as between the atoms. Most metals' empty p shells aren't projected on, so their neighbours' counts and shares take in part of that weight.", "These states are calculated without spin–orbit coupling, which would split Se 4p.", "The remaining notes are on the crystal's structure and ground state.", "r²SCAN+rVV10 puts Cu's and Ag's filled d levels too high, so such a compound's gap is typically 0.6 to 1.1 eV too narrow, and can close."], "structure": {"cell": {"a": 6.206, "c": 11.346}, "sites": [["Ag", "4c", 0, 0.5, 0], ["Ag", "4e", 0, 0, 0.2792], ["Ti", "2a", 0, 0, 0], ["Se", "8i", 0.226, 0.226, 0.1256]], "relaxed_in": "r²SCAN+rVV10", "starting_structure": "a calculated one, made by putting other elements into a structure from the Materials Project or the Crystallography Open Database and relaxing it with the learned potential PET-OMat"}, "values": {"filled_shells": {"Ag 4d": {"electrons_per_atom": 9.8, "centre_eV": -3.74, "lower_mark_eV": -4.9, "upper_mark_eV": -1.9}, "Ti 3d": {"electrons_per_atom": 2.8, "centre_eV": -2.43, "lower_mark_eV": -6.3, "upper_mark_eV": -0.9}, "Se 4p": {"electrons_per_atom": 4.8, "centre_eV": -3.07, "lower_mark_eV": -5.0, "upper_mark_eV": -0.6}}, "shares_within_0.3_eV_of_the_valence_band_top_percent": {"Se 4p": 69, "Ag 4d": 26, "Ti 3d": 1, "the rest": 3}, "shares_within_0.3_eV_of_the_conduction_band_bottom_percent": {"Ti 3d": 66, "Se 4p": 8, "Ag 4d": 2, "the rest": 24}, "shares_of_the_highest_filled_state_percent": {"Se 4p": 72, "Ag 4d": 26, "the rest": 2}, "shares_of_the_lowest_empty_state_percent": {"Ti 3d": 75, "Se 4p": 4, "Ag 4d": 3, "the rest": 17}}, "ground_state": {"method": "r²SCAN+rVV10", "program": "our DFT code", "energy_above_hull_meV_per_atom": 61, "magnetic_order": "none"}, "run_times": {"this_property": ["Our DFT code, r²SCAN+rVV10 single point with density of states (9 atoms, 5×5×5 k-mesh, 10×10×10 k-mesh for the density of states): 25 s on 16 vCPUs (AMD EPYC)."]}}